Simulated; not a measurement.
{"formula": "La4AsS3", "space_group": "I4/mmm", "property": "surface energy and work function", "of": {"face": "(1 0 1)", "termination": "half a plane of LaS, with LaS at 1.33 Å and LaAs at 2.66 Å beneath it as cut"}, "method": {"name": "r²SCAN+rVV10 on a slab", "program": "dft", "known_error": "In our r²SCAN tests, work functions were 0.2 eV too low on average and up to 0.7 (37 faces of 16 crystals), and five elements' mean surface energies within 21% of measurement; compounds' are untested."}, "notes": ["The surface stress is rough: in our test on one face of a metal, it went from 0.8 to 1.9 N/m with the mesh and the thickness.", "The cut leaves half of one plane on each side, and a face that ends in a whole plane can have very different values.", "The cut breaks 12.6 La–S (2.95 to 2.98 Å) and 2.5 La–As (2.98 Å) bonds per nm², for the two new faces together.", "The slab is bare and stoichiometric. A learned potential (PET-OMat) chose its cut and starting positions, from which r²SCAN+rVV10 relaxed it. A reconstruction may have been missed, and no other thickness was tried."], "structure": {"cell": {"a": 5.951, "c": 11.882}, "sites": [["La", "4c", 0, 0.5, 0], ["La", "4e", 0, 0, 0.2518], ["As", "2a", 0, 0, 0], ["S", "2b", 0, 0, 0.5], ["S", "4d", 0, 0.5, 0.25]], "relaxed_in": "r²SCAN+rVV10", "starting_structure": "a calculated one from the Alexandria database", "slab": {"atoms": 48, "thickness_A": 16.0, "surface_cell": {"a": 5.95, "b": 13.29, "gamma": 90.0}}}, "values": {"surface_energy_J_per_m2": 1.13, "work_function_eV": 2.09, "tensile_surface_stress_averaged_over_directions_N_per_m": 0.8, "outer_atoms_move_out_from_slab_middle_A": {"S": 0.04, "La": -0.17}}, "ground_state": {"method": "r²SCAN+rVV10", "program": "dft", "energy_above_hull_meV_per_atom": 3, "magnetic_order": "none"}, "notes_on_the_results": {"notes": ["Another cut of this face gives 1.11 J/m², as the mean of its two sides."]}, "run_times": {"this_property": ["The learned potential PET-OMat, first guess at the structure, which DFT may not use (8 atoms): 8 s on 4 vCPUs (Intel Xeon).", "The learned potential PET-OMat, screening and relaxations of candidate slabs, 3 runs (at most 112 atoms): from 33 s (1 face) to 1.9 min (13 faces) on 16 vCPUs (AMD EPYC), summing to 3.1 min.", "r²SCAN+rVV10 relaxation in a fixed cell (32 atoms, 28 k-points, cell with vacuum, 5 steps): 42 s on 16 vCPUs (Intel Xeon).", "r²SCAN+rVV10 relaxation in a fixed cell, 3 runs (cell with vacuum): from 4 s (24 atoms, 49 k-points, 6 steps) to 6 s (24 atoms, 49 k-points, 5 steps) on one H100 GPU, summing to 16 s.", "r²SCAN+rVV10 single point, 2 runs (50 k-points, cell with vacuum): 4 s (32 atoms) and 5 s (48 atoms) on one H100 GPU.", "r²SCAN+rVV10 single point, 2 runs: 31 s (8 atoms, 1,100 k-points) and 64 s (24 atoms, 100 k-points, cell with vacuum) on 16 vCPUs.", "r²SCAN+rVV10 single point, 4 runs: from 49 s (8 atoms, 1,100 k-points) to 2.6 min (16 atoms, 650 k-points) on 4 vCPUs, summing to 6.8 min.", "Together these used 1.9 vCPU-hours and 25 s of an H100.", "These runs were for 4 cuts of its faces together."]}}